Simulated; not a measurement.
{"formula": "BaSe", "space_group": "Fm-3m", "property": "shifts of the vibrations at Γ with pressure", "method": {"name": "harmonic modes at Γ, from force constants by displacements in r²SCAN+rVV10, in cells with 2% less and more volume, with the shape and atoms relaxed", "program": "The DFT code, with our own scripts for the modes and their slopes", "known_error": "In our tests on 14 insulators without moments, half of 62 measured slopes, all under 10 cm⁻¹ per GPa, were met within 0.4, and nine in ten within 1.1."}, "notes": ["A Grüneisen parameter is −d ln ν/d ln V, and a slope is that times the frequency over the bulk modulus, both at zero pressure and 0 K.", "In our tests, two codes' Grüneisen parameters differed by up to 0.15 for lines above 170 cm⁻¹, and mostly by up to 0.4 for those from 90 to 150, and none under 90 was compared. For a line near 90 cm⁻¹ that pressure softens fast, they were −5.9 and −4.4.", "Polar modes are taken at their transverse frequencies.", "The remaining notes are on the crystal's structure and ground state.", "The gap in r²SCAN+rVV10 is typically 20 to 30% too narrow, by our tests."], "values": {"highest_mode_slope_cm-1_per_GPa": 5.8, "highest_mode_gruneisen_parameter": 2.1, "least_gruneisen_parameter_of_modes_from_50_cm-1": 2.1, "modes": [{"frequency_cm-1": 111, "symmetry": "T1u", "allowed_in": "infrared", "gruneisen_parameter": 2.1, "slope_cm-1_per_GPa": 5.8, "kinetic_energy_and_motion": "Se 63%, Ba 37%"}], "bulk_modulus_GPa": 41}, "measured": ["The measured highest infrared-active phonon that isn't an LO mode is 100 cm⁻¹, by infrared reflection, on a single crystal (quoted by Rakesh Roshan et al., arXiv:2110.13857, 2021).", "A measured frequency includes anharmonicity, which a harmonic one leaves out, and a mode that the measurement doesn't see can lie higher.", "Measured: bulk modulus 39.6 GPa (298 K, isothermal).", "Measured: bulk modulus 36 GPa (NaCl type, mean cation polyhedral modulus, equals crystal's by symmetry)."], "structure": {"cell": {"a": 6.609}, "sites": [["Ba", "4a", 0, 0, 0], ["Se", "4b", 0.5, 0.5, 0.5]], "relaxed_in": "r²SCAN+rVV10", "starting_structure": "a measured one from the Crystallography Open Database"}, "ground_state": {"method": "r²SCAN+rVV10", "program": "dft", "energy_above_hull_meV_per_atom": 0, "magnetic_order": "none"}, "notes_on_the_results": {"notes": ["A separate calculation of its harmonic spectrum, by frozen waves, found no imaginary mode at its own wavevectors."]}, "run_times": {"this_property": ["r²SCAN+rVV10 relaxation in a fixed cell (2 atoms, 8×8×8 k-mesh, 1 step): 3 s on 4 vCPUs (Intel Xeon 6975P-C).", "r²SCAN+rVV10 relaxation in a fixed cell, 2 runs (2 atoms, 8×8×8 k-mesh, 1 step): 6 s each on 4 vCPUs (AMD EPYC).", "r²SCAN+rVV10 finite-difference Γ-point phonons with their ground state, 3 runs (2 atoms, 6×6×6 k-mesh): 11 to 12 s each on 4 vCPUs (AMD EPYC), summing to 34 s.", "Together these used 3.3 vCPU-minutes."]}}